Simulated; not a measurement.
{"formula": "YP5", "space_group": "P2_1/m", "property": "point defect", "of": {"defect": "P vacancy", "site": ["P", "4f", 0.2881, 0.5287, 0.4035]}, "method": {"name": "r²SCAN supercell at one k-point, searched from several starting structures in PBEsol, corrected for its size, and set against HSE06's band edges", "program": "VASP 6.6.1, with our DFT code for the band edges and the permittivity, and pydefect 0.10.1 for the correction", "known_error": "This sort of defect wasn't checked systematically, but donors' levels deeper than 0.1 eV were 0.4 eV from measured ones on average, and anion vacancies' 0.6 eV; formation energies were 0.5 eV off for Schottky and Frenkel pairs, nearly all in halides, and a like calculation of neutral oxygen vacancies was 0.8 eV off."}, "caution": "The crystal's structure or ground state is in some doubt; see the notes after the results.", "values": {"host_band_gap_eV": 0.71, "stable_charges": [1, 0], "transition_levels": [{"charges": "+1/0", "above_valence_band_eV": 0.67, "below_conduction_band_eV": 0.04, "kind": "shallow donor"}], "formation_energy_with_fermi_level_at_valence_band_top_eV": {"+1": 0.95, "0": 1.62, "-1": 2.78}, "formation_energy_with_fermi_level_in_mid_gap_eV": 1.3, "growth_for_these_energies": {"favours_the_defect": "most", "chemical_potentials_from_elements_at_0_K_eV": {"P": -0.05}, "in_equilibrium_with": ["solid YP from the Materials Project"]}, "opposite_growth": {"chemical_potentials_from_elements_at_0_K_eV": {"P": 0.0}, "in_equilibrium_with": ["elemental P"], "adds_to_formation_energy_eV": 0.05}}, "structure": {"cell": {"a": 4.97, "b": 9.419, "c": 5.367, "beta": 102.24}, "sites": [["Y", "2e", 0.003, 0.25, 0.3475], ["P", "2e", 0.2809, 0.25, 0.8936], ["P", "4f", 0.2881, 0.5287, 0.4035], ["P", "4f", 0.3847, 0.5919, 0.0456]], "relaxed_in": "r²SCAN", "starting_structure": "a calculated one from the Materials Project"}, "ground_state": {"method": "r²SCAN", "program": "our DFT code", "energy_above_hull_meV_per_atom": 0, "magnetic_order": "none"}, "notes_on_the_results": {"notes": ["Charges from +3 to −1 were calculated, in a supercell of 48 atoms whose images lie 10.2 Å apart. There, at one mean-value k-point, away from Γ, VASP relaxed 16 defect structures with PBEsol, and then, with r²SCAN, the best at each charge that the defect held. A relaxation stops, often at its first step in the second functional, once it is predicted to gain under 4 meV more in the first or 8 meV in the second, and that gain is counted. One that runs out of steps may have up to 50 meV left. The size correction (after Kumagai and Oba) uses a static permittivity of 12.4 to 14.7 by axis. Of three sites it is on the one that is lowest at a charge of +1, by 0.57 and 0.75 eV in PBEsol. Its other charges were started only there, and on another site its levels may differ.", "Aligned by the mean electrostatic potential, HSE06's valence-band top lies 0.30 eV below r²SCAN's, and its conduction-band bottom 0.07 eV above r²SCAN's, whose gap is 0.34 eV with the supercell's settings. Unless it is said below, a deep level stays put while those edges move, so its depth changes by that edge's shift.", "The level (+1/0) is shallow: no deeper state of its electron was found by a search that began in PBEsol, and a hydrogen-like model with a calculated band mass of 0.49 free-electron masses binds it by roughly 0.038 eV. No negative state was found to be stable in the gap (though the crossing (+1/−1) lies only 0.21 eV inside the conduction band).", "At a charge of +1, its 2 nearest P (at first 2.16 to 2.21 Å away) move by up to 0.5 Å inwards.", "At a charge of −1 it or the atoms near it can rearrange, but the best such structure that was found misses being stable by 0.45 eV where it comes nearest: its 2 nearest P (at first 2.16 to 2.21 Å away) move by up to 0.3 Å outwards and 0.2 Å inwards.", "The remaining notes are on the crystal's structure and ground state.", "In r²SCAN, a gap as narrow as this crystal's is often half the real one, or less."]}, "run_times": {"this_property": ["Our DFT code, r²SCAN single point (12 atoms, 40 k-points): 6 s on 4 vCPUs (AMD EPYC).", "Our DFT code, HSE06 single point with band energies (12 atoms, 72 k-points, bands at 2 k-points): 1.7 min on 16 vCPUs (AMD EPYC).", "Our DFT code, r²SCAN single point with band energies (12 atoms, 90 k-points, bands at 4 k-points): 12 s on 4 vCPUs (AMD EPYC).", "Our DFT code, r²SCAN DFPT Γ-point phonons, permittivity and Born charges with their ground state (12 atoms, 108 k-points, further k-points of its own for the field's response): 1.8 min on 16 vCPUs (AMD EPYC).", "pydefect, finite-size charge corrections, 15 runs: 2 to 3 s each on 4 vCPUs, summing to 33 s.", "Its runs, timed or not, include those on the perfect crystal, and any on an element, but not those behind its hull of competing phases."]}}